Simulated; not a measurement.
{"formula": "Y2RhIrGa4", "space_group": "Amm2", "property": "Mössbauer parameters", "of": {"nucleus": "193Ir"}, "method": {"name": "r²SCAN", "program": "dft", "known_error": "These runs use's own PAW data, which differ from the ground state's."}, "notes": ["Spin–orbit coupling is left out, which can move the gradients at and beside Ir. In our tests it moved some heavy elements' by next to nothing, and Bi's in Bi₂Se₃ by over half.", "Where the asymmetry is near 1, the signs and Vzz's axis say little."], "values": {"sites": {"Ir": {"isomer_shift_mm_per_s": 0.44, "quadrupole_splitting_mm_per_s": 1.97, "Vzz_1e21_V_per_m2": 11.1, "asymmetry": 1.0}}}, "structure": {"cell": {"a": 6.697, "b": 4.289, "c": 10.119}, "sites": [["Y", "2a", 0, 0, 0], ["Y", "2b", 0.5, 0, 0.1598], ["Rh", "2a", 0, 0, 0.2838], ["Ir", "2b", 0.5, 0, 0.8739], ["Ga", "4c", 0.1935, 0, 0.7167], ["Ga", "4c", 0.3042, 0, 0.4416]], "relaxed_in": "r²SCAN", "starting_structure": "a calculated one from the Open Quantum Materials Database"}, "ground_state": {"method": "r²SCAN", "program": "dft", "energy_above_hull_meV_per_atom": 24, "magnetic_order": "none"}, "notes_on_the_results": {"notes": ["The parameters are for atoms at rest. Velocities are for the γ ray of 73 keV. The splitting has the sign of eQVzz, for the ground level's tabulated quadrupole moment Q of +751 mb (Stone, IAEA, INDC(NDS)-0833, 2021).", "At Ir the asymmetry is so near 1 that the quadrupole splitting and Vzz have no sign.", "By Löwdin's projections in the DFT code, Ir's d orbitals hold 8.10 electrons, and dxy + dx²−y² − (dxz + dyz)/2 − dz² is +0.05, with z along the axis of Vzz. These counts move charge from anions to cations, so they compare only between sites with like neighbours, and to about 0.03 electron. A positive imbalance makes Vzz more positive, but uneven p orbitals, which aren't counted, often outweigh it.", "The isomer shift is against Ir metal, from the density at the nucleus by a straight line that is fitted to the measured shifts of 7 sites. So few sites make the known error itself unsure, and five of them are complex ions, which we calculated in salts of our own choice."]}, "run_times": {"this_property": ["r²SCAN single point with electric field gradients (8 atoms, 2,688 k-points): 93 s on 4 vCPUs (Intel Xeon).", "r²SCAN single point with electric field gradients on a coarser k-mesh as a check (8 atoms, 1,350 k-points): 78 s on 4 vCPUs (Intel Xeon).", "r²SCAN single point (8 atoms, 600 k-points): 47 s on 4 vCPUs (AMD EPYC).", "Together these used 15 vCPU-minutes."]}}